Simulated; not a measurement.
{"formula": "CrTi4N5", "space_group": "I4/mmm", "property": "relaxed structure and formation energy", "method": {"name": "r²SCAN", "program": "dft", "known_error": "On magnetic metals in our tests, it missed measured formation enthalpies by 0.08 eV per atom and volumes by 2% on average. Its competing phases and elements may have used any of our builds. Put on one zero, their energies agreed within 0.13 meV per atom in nine of ten, but about one magnetic run in fifty ended in another state."}, "notes": ["A learned potential took the relaxation's first steps, and DFT finished it. No distortion of lower symmetry was looked for, except any that an order of spins or orbitals brings, so the crystal may be unstable against one.", "The hull is built from a list of measured and predicted phases of these elements, in the same method. Most of those were relaxed by a learned potential and then loosely by DFT, which in a few left the potential's cell as it was.", "In our tests the cohesive energies of 22 transition metals missed by 0.4 eV per atom on average, and a compound carries its elements' errors in proportion.", "The states at the Fermi level are averaged over about 0.1 eV.", "A label such as Ti1 counts that element's sites, in the structure's order.", "Our list of phases has no other structure of this formula, so none was compared.", "r²SCAN can give a metal moments that are too large, or that the real one lacks, and can choose the wrong order."], "structure": {"cell": {"a": 2.986, "c": 21.026}, "sites": [["Cr", "2a", 0, 0, 0], ["Ti", "4e", 0, 0, 0.2008], ["Ti", "4e", 0, 0, 0.4016], ["N", "2b", 0, 0, 0.5], ["N", "4e", 0, 0, 0.0986], ["N", "4e", 0, 0, 0.3009]], "relaxed_in": "r²SCAN", "before_relaxation": {"source": "a calculated one, made by putting other elements into a structure from the Materials Project or the Crystallography Open Database and relaxing it with the learned potential PET-OMat", "space_group": "I4/mmm", "cell": {"a": 2.989, "c": 21.172}, "sites": [["Cr", "2a", 0, 0, 0], ["Ti", "4e", 0, 0, 0.2007], ["Ti", "4e", 0, 0, 0.4026], ["N", "2b", 0, 0, 0.5], ["N", "4e", 0, 0, 0.0985], ["N", "4e", 0, 0, 0.301]]}}, "values": {"formation_energy_eV_per_atom": -1.711, "energy_above_hull_meV_per_atom": 16, "cohesive_energy_eV_per_atom": 6.33, "band_gap_eV": 0.0, "states_at_fermi_level_per_eV_per_atom": 0.35, "unenhanced_sommerfeld_coefficient_mJ_per_K2_per_mol_of_atoms": 0.82, "density_g_per_cm3": 5.55, "volume_Å3_per_atom": 9.37, "magnetic_order": "ferromagnetic", "kind_of_order_is_decided_in_this_method": true, "net_moment_μB_per_formula_unit": 2.33, "dimensions_of_bonding": 3, "is_polar": false, "nearest_neighbours_Å": {"Cr–N": 2.07, "Ti–N": 2.07}, "neighbours": {"Cr": "6 N (2 at 2.07 and 4 at 2.11 Å), 8 Ti at 2.96 Å and 4 Cr at 2.99 Å [CrN₆ octahedron]", "Ti1": "6 N (1 at 2.10, 4 at 2.11 and 1 at 2.15 Å) and 12 Ti (4 at 2.96, 4 at 2.99 and 4 at 3.02 Å) [TiN₆ octahedron]", "Ti2": "6 N (1 at 2.07, 4 at 2.11 and 1 at 2.12 Å), 4 Cr at 2.96 Å and 8 Ti (4 at 2.99 and 4 at 3.02 Å) [TiN₆ octahedron]", "N1": "2 Ti at 2.07 Å and 4 Cr at 2.11 Å", "N2": "1 Cr at 2.07 Å and 5 Ti (4 at 2.11 and 1 at 2.15 Å)", "N3": "6 Ti (1 at 2.10, 4 at 2.11 and 1 at 2.12 Å)"}, "lowest_mixture_of_other_formulas": [{"formula": "TiN", "space_group": "Fm-3m", "share_of_atoms": 0.8, "formation_energy_eV_per_atom": -1.943, "structure_is_from": "the Materials Project"}, {"formula": "CrN", "space_group": "Fm-3m", "share_of_atoms": 0.2, "formation_energy_eV_per_atom": -0.862, "structure_is_from": "the Materials Project"}], "energy_above_that_mixture_meV_per_atom": 16}, "notes_on_the_results": {"notes": ["Through its 6 N, Cr shares edges with 4 Cr and 8 Ti, and corners with 4 Cr (Cr–N–Cr 180°) and 2 Ti. Through its 6 N, Ti1 shares edges with 12 Ti, and corners with 1 Cr and 5 Ti (Ti–N–Ti 178 to 180°). Through its 6 N, Ti2 shares edges with 4 Cr and 8 Ti, and corners with 6 Ti (Ti–N–Ti 180°).", "The formation energy is relative to antiferromagnetic bcc Cr, ω-Ti (lower in r²SCAN than its usual form) and N₂ molecules."]}, "run_times": {"relaxation_and_ground_state": ["r²SCAN single point, 15 runs: from 7 s (10 atoms, 400 k-points, spin-polarised, light settings) to 22 s (20 atoms, 72 k-points, spin-polarised, light settings) on 4 vCPUs (AMD EPYC), summing to 2.8 min.", "r²SCAN single point, 11 runs (spin-polarised): from 6 s (10 atoms, 1,152 k-points) to 56 s (40 atoms, 288 k-points) on 16 vCPUs (AMD EPYC), summing to 3.9 min.", "r²SCAN relaxation, 11 runs (spin-polarised): from 10 s (10 atoms, 400 k-points, 6 steps) to 96 s (40 atoms, 288 k-points, 5 steps) on 16 vCPUs, summing to 5.2 min.", "r²SCAN single point with band energies (10 atoms, 960 k-points, bands at 398 k-points, spin-polarised): 19 s on 16 vCPUs (AMD EPYC).", "Together these used 2.7 vCPU-hours."]}}